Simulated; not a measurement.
{"formula": "PbCN2", "space_group": "Pnma", "property": "electronic permittivity and Born charges", "method": {"name": "HSE06 perturbation theory, with the ions held, on the structure from r²SCAN+rVV10", "program": "dft", "known_error": "In our tests of HSE06 on 19 crystals without moments, the electronic permittivity was typically 2% from the measured one, and at worst 35% too low."}, "notes": ["The indices and the reflectance, at normal incidence, hold well below the gap and above the vibrations, and the polarisability is by Clausius and Mossotti's relation. A single permittivity is a mean over directions, and the single index and the reflectance follow from the mean electronic permittivity. The principal indices are listed lowest first, and the birefringence is their spread.", "Tensors have x along a and y in the plane of a and b, and a Born tensor is that of the atom at its site's listed position, with a row for each direction of the field. An element's sites are numbered in the structure's order.", "The structure's stability wasn't tested in HSE06.", "The values leave out spin–orbit coupling.", "The remaining notes are on the crystal's structure and ground state.", "With spin–orbit coupling a gap in r²SCAN+rVV10 is usually too narrow, so it needn't be nearer the real one than the gap without."], "caution": "The crystal's structure or ground state is in some doubt; see the notes after the results.", "values": {"electronic_permittivity": 5.52, "refractive_index": 2.35, "principal_refractive_indices": [2.088, 2.182, 2.728], "birefringence": 0.64, "reflectance_below_the_gap": 0.162, "electronic_polarisability_Å3_per_formula_unit": 8.91, "electronic_permittivity_tensor": [[7.44, 0, 0], [0, 4.36, 0], [0, 0, 4.76]], "born_charges_e": [{"site": "Pb", "mean": 3.6, "tensor": [[3.94, 0, 0.6], [0, 3.81, 0], [-0.23, 0, 3.05]]}, {"site": "C", "mean": 2.04, "tensor": [[5.95, 0, -2.96], [0, -0.65, 0], [-2.78, 0, 0.81]]}, {"site": "N1", "mean": -2.7, "tensor": [[-4.82, 0, -1.41], [0, -1.72, 0], [-1.32, 0, -1.56]]}, {"site": "N2", "mean": -2.93, "tensor": [[-5.07, 0, 0.68], [0, -1.43, 0], [1.37, 0, -2.3]]}]}, "structure": {"cell": {"a": 5.535, "b": 3.83, "c": 11.714}, "sites": [["Pb", "4c", 0.1097, 0.25, 0.1378], ["C", "4c", 0.3814, 0.25, 0.9005], ["N", "4c", 0.0812, 0.25, 0.6425], ["N", "4c", 0.1723, 0.25, 0.9392]], "relaxed_in": "r²SCAN+rVV10", "starting_structure": "a calculated one from the Materials Project"}, "ground_state": {"method": "r²SCAN+rVV10", "program": "dft", "energy_above_hull_meV_per_atom": 53, "magnetic_order": "none"}, "notes_on_the_results": {"notes": ["Light that passes straight through the layers has indices of 2.088 and 2.728, which differ by 0.640.", "The remaining notes are on the crystal's structure and ground state.", "Spin–orbit coupling narrows the gap in r²SCAN+rVV10 little, if at all. In our tests on such compounds of Pb, Bi or Po, that gap was typically 20 to 30% narrower than HSE06's, which may itself be too wide."]}, "run_times": {"this_property": ["HSE06 single point (16 atoms, 24 k-points): 11 s on 16 vCPUs (AMD EPYC).", "HSE06 DFPT permittivity and Born charges with their ground state (16 atoms, 24 k-points, further k-points of its own for the field's response): 88 s on 16 vCPUs (Intel Xeon).", "Together these used 26 vCPU-minutes."]}}